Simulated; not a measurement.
{"formula": "Rb2AgVS4", "space_group": "Fddd", "property": "Seebeck coefficient against doping and temperature", "of": {"carriers": "holes"}, "method": {"name": "Boltzmann equation at a constant relaxation time, on HSE06's bands with spin–orbit coupling, as our own script fitted them to its levels and r²SCAN's", "program": "The DFT code and BoltzTraP2 26.3.1", "known_error": "In our only tests with gaps over 1 eV in r²SCAN, on three oxides and TiCoSb, whose gaps reach 2.2 eV, it fell short of all 14 measured coefficients, typically by a third."}, "notes": ["BoltzTraP2 interpolated the bands from 111 k-points that symmetry leaves distinct, and misses further points near the edges by about 3 meV.", "Each mass is that of one parabolic band with as many holes and the same conductivity or Seebeck coefficient.", "While one sign of carrier conducts, the coefficient depends on how the relaxation time changes with energy, and not on its length. The second set of values has scattering in proportion to the density of states, which in doped crystals missed measurements by more, nearly always falling short, and sometimes had the wrong sign.", "Doping only moves the Fermi level in the static crystal's bands, which is crude at 10²¹ per cm³. Phonon drag and polarons are left out, and whether the crystal can be so doped or so heated isn't calculated.", "The remaining notes are on the crystal's structure and ground state.", "r²SCAN+rVV10 puts Cu's and Ag's filled d levels too high, so such a compound's gap is typically 0.6 to 1.1 eV too narrow, and can close."], "caution": "Some of these results are doubtful; see the notes after them.", "structure": {"origin_choice": 2, "cell": {"a": 5.784, "b": 13.261, "c": 22.892}, "sites": [["Rb", "16g", 0.125, 0.125, 0.4439], ["Ag", "8a", 0.125, 0.125, 0.125], ["V", "8b", 0.125, 0.125, 0.625], ["S", "32h", 0.0796, 0.2773, 0.9309]], "relaxed_in": "r²SCAN+rVV10", "starting_structure": "a measured one from the Crystallography Open Database"}, "values": {"net_doping_per_cm3": [1e+18, 1e+19, 1e+20, 1e+21], "seebeck_coefficient_microvolt_per_K": {"300 K": [615, 418, 227, 82], "600 K": [712, 514, 318, 141], "900 K": [763, 564, 367, 179]}, "seebeck_coefficient_with_scattering_by_density_of_states_microvolt_per_K": {"300 K": [552, 354, 167, 43], "600 K": [651, 453, 259, 100], "900 K": [711, 513, 317, 139]}, "seebeck_coefficient_by_axis_microvolt_per_K": {"a": {"300 K": [627, 430, 240, 96], "600 K": [729, 530, 334, 154], "900 K": [777, 578, 381, 190]}, "b": {"300 K": [598, 400, 206, 31], "600 K": [669, 471, 274, 93], "900 K": [714, 516, 318, 129]}, "c": {"300 K": [580, 383, 189, 33], "600 K": [654, 456, 259, 76], "900 K": [698, 500, 302, 112]}}, "conductivity_over_relaxation_time_1e18_per_ohm_m_s": {"300 K": [0.02, 0.2, 2.0, 15], "600 K": [0.016, 0.16, 1.6, 14], "900 K": [0.014, 0.14, 1.4, 13]}, "conductivity_over_relaxation_time_by_axis_1e18_per_ohm_m_s": {"a": {"300 K": [0.039, 0.39, 3.9, 36], "600 K": [0.036, 0.36, 3.6, 34], "900 K": [0.034, 0.34, 3.3, 32]}, "b": {"300 K": [0.015, 0.15, 1.5, 7.8], "600 K": [0.0099, 0.098, 0.94, 6.2], "900 K": [0.0069, 0.068, 0.66, 5.0]}, "c": {"300 K": [0.0058, 0.057, 0.52, 2.4], "600 K": [0.0033, 0.032, 0.31, 1.9], "900 K": [0.0021, 0.021, 0.2, 1.4]}}, "fermi_level_below_the_valence_band_top_eV": {"300 K": [-0.12, -0.06, 0.01, 0.11], "600 K": [-0.3, -0.18, -0.06, 0.09], "900 K": [-0.51, -0.33, -0.15, 0.06]}, "conductivity_mass_in_electron_masses": {"300 K": [1.4, 1.4, 1.4, 1.8], "600 K": [1.7, 1.7, 1.8, 2.0], "900 K": [2.0, 2.0, 2.0, 2.2]}, "seebeck_mass_in_electron_masses": {"300 K": [2.6, 2.6, 2.6, 2.8], "600 K": [2.7, 2.7, 2.7, 2.8], "900 K": [2.7, 2.7, 2.7, 2.7]}, "highest_power_factor_over_relaxation_time_1e10_W_per_m_K2_s": {"300 K": 12, "600 K": 28, "900 K": 41}, "doping_at_that_power_factor_per_cm3": {"300 K": 3e+20, "600 K": 8e+20, "900 K": 1e+21}, "seebeck_coefficient_at_that_power_factor_microvolt_per_K": {"300 K": 141, "600 K": 154, "900 K": 179}, "gap_of_these_bands_eV": 2.36}, "ground_state": {"method": "r²SCAN+rVV10", "program": "dft", "energy_above_hull_meV_per_atom": 0, "magnetic_order": "none"}, "notes_on_the_results": {"notes": ["The bands are r²SCAN's, corrected by a fit to HSE06's own levels at 48 k-points. Near the edges the fit misses a point that is left out of it by about 16 meV, on average.", "The bands have a gap of 2.36 eV, against a gap of 1.57 eV in r²SCAN with spin–orbit coupling.", "Within 0.3 eV of their top, the valence bands have maxima at a point near k = (0.5, 0, 0) (2 valleys), at a point near k = (0.53, 0, 1) (2 valleys, 0.08 eV lower) and at the zone-boundary point k = (0.5, 0.5, 0.5) (2 valleys, 0.18 eV lower). Here k is in the reciprocal axes of the conventional cell. Near the conduction band's bottom the fit misses one of HSE06's own levels by 49 meV. Valleys with a barrier of under 15 meV between them count as one.", "The values without an axis are for grains of all orientations side by side. It can conduct under 5% as well along c as it does at best, so the coefficient there is of little use.", "The highest power factor is sought among the dopings of 10¹⁷ to 10²¹ per cm³ that give the coefficient the carriers' own sign, and leave the Fermi level within 0.5 eV of the gap. At 900 K it is still rising at one of those limits."]}, "run_times": {"this_property": ["r²SCAN single point, 2 runs (16 atoms): 10 s (20 k-points) and 21 s (120 k-points) on 4 vCPUs (AMD EPYC).", "r²SCAN single point with band energies, 2 runs (16 atoms, 20 k-points): 20 s (bands at 30 k-points) and 21 s (bands at 43 k-points) on 16 vCPUs (Intel Xeon).", "r²SCAN single point with band energies (16 atoms, 20 k-points, bands at 16 k-points): 16 s on 4 vCPUs (AMD EPYC).", "r²SCAN+SOC single point with band energies, 5 runs (16 atoms, 20 k-points): from 14 s (bands at 6 k-points) to 42 s (bands at 51 k-points) on 16 vCPUs (AMD EPYC), summing to 2.5 min.", "Gaussian-process model of a hybrid's correction to the bands, 4 runs: 1 to 2 s each on 4 vCPUs (Intel Xeon), summing to 5 s.", "HSE06+SOC single point with band energies, 4 runs (16 atoms, 12 k-points, light settings): from 78 s (bands at 9 k-points) to 2.0 min (bands at 12 k-points) on 32 vCPUs (AMD EPYC), summing to 6.6 min.", "BoltzTraP2, band interpolation and Boltzmann transport (16 atoms, 16 bands, 111 irreducible k-points): 4 s on 4 vCPUs (Intel Xeon).", "BoltzTraP2, band interpolation and search for valleys (16 atoms, 16 bands, 111 irreducible k-points): 2 s on 4 vCPUs (Intel Xeon).", "Together these used 4.4 vCPU-hours."]}}